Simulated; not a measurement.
{"formula": "KCoPO4·H2O", "space_group": "Pc", "property": "orbital make-up of the electronic states", "method": {"name": "r²SCAN+U (U = 2.3 eV on Co), with Löwdin's projections of the states", "program": "our DFT code", "known_error": "In our tests on eleven compounds of Cr to Ni, VASP's U, which acts on other orbitals than our DFT code's, gave the d states 1 to 9 points more of the valence edge, in one made the lowest empty state another band's, and moved the d states' centre up by up to 0.4 eV and the anion's p down by up to 0.6 in the five where those were compared, while another choice of orbitals often changes a share by 10 to 60% of itself."}, "notes": ["Our DFT code projects the states on free atoms' orbitals, made orthogonal by Löwdin's method, and our own script averages over energy, so counts and shares are approximate.", "A shell's centre is the mean energy of the middle 80% of its filled states, over all its element's atoms, and its marks are the means around their 10% and 90% points. Its count includes its share of the bonds, so a formally empty shell has one too.", "What a shell has below the lowest energy that is counted, as in the 2s bands of N, O and F, is left out, so its count can be short.", "Energies are from the valence-band top, and states are counted down to −12 eV, or −17 for K 3p. A shell may have gaps between its marks, so its centre is a mean and needn't be a level. Weight in a distant band can pull a mark far out, and the centre too.", "The U lowers the filled states of the shell that it acts on and raises the empty ones, so these figures depend on its size.", "The shares of the highest filled and the lowest empty state are means over any states that are degenerate with them. Those within 0.3 eV can differ, since a flatter band nearby can outweigh that state.", "The rest of the states lies in shells that aren't named, such as most elements' outer s, or in no orbital, as between the atoms. Most metals' empty p shells aren't projected on, so their neighbours' counts and shares take in part of that weight.", "The remaining notes are on the crystal's structure and ground state.", "In our tests on oxides, the gap in r²SCAN with a U missed measured ones by 0.5 eV on average, and was about as often too wide as too narrow.", "r²SCAN+U can choose the wrong magnetic order, or give one to a crystal that really has none."], "caution": "The crystal's structure or ground state is in some doubt; see the notes after the results.", "structure": {"cell": {"a": 4.786, "b": 8.251, "c": 7.184, "beta": 128.95}, "sites": [["K", "2a", 0, 0.0443, 0], ["Co", "2a", 0.1202, 0.4853, 0.9952], ["H", "2a", 0.476, 0.3097, 0.8903], ["H", "2a", 0.6522, 0.2933, 0.1632], ["P", "2a", 0.5607, 0.2859, 0.5001], ["O", "2a", 0.215, 0.377, 0.2862], ["O", "2a", 0.4248, 0.2868, 1], ["O", "2a", 0.4915, 0.1062, 0.4958], ["O", "2a", 0.6452, 0.3695, 0.7266], ["O", "2a", 0.8676, 0.3127, 0.4892]], "relaxed_in": "r²SCAN+U (U = 2.3 eV on Co)", "starting_structure": "a calculated one from the Materials Project"}, "values": {"filled_shells": {"K 3p": {"electrons_per_atom": 6.0, "centre_eV": -12.08, "lower_mark_eV": -12.2, "upper_mark_eV": -12.0}, "Co 3d": {"electrons_per_atom": 7.2, "centre_eV": -2.43, "lower_mark_eV": -5.3, "upper_mark_eV": -0.3}, "H 1s": {"electrons_per_atom": 0.4, "centre_eV": -8.13, "lower_mark_eV": -8.8, "upper_mark_eV": -4.9}, "P 3p": {"electrons_per_atom": 1.1, "centre_eV": -5.46, "lower_mark_eV": -6.7, "upper_mark_eV": -2.8}, "O 2p": {"electrons_per_atom": 5.1, "centre_eV": -3.63, "lower_mark_eV": -7.4, "upper_mark_eV": -1.1}}, "shares_within_0.3_eV_of_the_valence_band_top_percent": {"Co 3d": 60, "O 2p": 38, "the rest": 1}, "shares_within_0.3_eV_of_the_conduction_band_bottom_percent": {"Co 3d": 95, "O 2p": 3, "the rest": 2}, "shares_of_the_highest_filled_state_percent": {"Co 3d": 52, "O 2p": 47, "the rest": 1}, "shares_of_the_lowest_empty_state_percent": {"Co 3d": 95, "O 2p": 3, "the rest": 2}}, "ground_state": {"method": "r²SCAN+U", "program": "our DFT code", "energy_above_hull_meV_per_atom": 1, "magnetic_order": "antiferromagnetic"}, "notes_on_the_results": {"notes": ["The highest energy at which K 3p holds most of the states is −11.89 eV, and the next band begins 2.95 eV above that.", "The remaining notes are on the crystal's structure and ground state.", "The crystal's relaxation began in space group Pm with 20 atoms in the primitive cell, and didn't keep that symmetry.", "The electrons with a U may settle in several states, and this is the lowest that a search found in this cell."]}, "run_times": {"this_property": ["Our DFT code, r²SCAN+U single point with density of states (40 atoms, 48 k-points, 504-point k-mesh for the density of states, spin-polarised): 10 min on 16 vCPUs (AMD EPYC)."]}}